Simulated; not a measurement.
{"material": "amorphous Si₇₉Ca₂₁ oxide", "nominal_atomic_percent": {"Ca": 7.53, "O": 64.16, "Si": 28.32}, "how_its_cells_were_made": "The learned potential PET-MAD-S 1.6 cooled 6 melts of about 99 atoms (starting temperature 3800 to 4400 K) at 83 to 96 K/ps, with its pressure corrected to DFT's, to 45% of their starting temperature, and then to 300 K in a few ps. VASP, in r²SCAN+rVV10 without spin, then relaxed each glass's atoms and volume at 0 K. Springs kept the hot anions from pairing. So fast a quench leaves more disorder than a real glass has, and the composition may really crystallise or unmix.", "cell": "Number 6 of 6. One cell's values scatter about the glass's.", "atoms_in_the_cell": {"Ca": 8, "O": 64, "Si": 28}, "structure": {"method": "A learned potential's quench, last relaxed in r²SCAN+rVV10 by our DFT code.", "cubic_cell_side_angstrom": 11.296, "positions_angstrom": {"Ca": [[4.18, 1.85, 8.45], [5.07, 8.82, 5.57], [7.2, 2.77, 3.25], [6.06, 7.22, 9.54], [6.3, 9.65, 1.52], [7.77, 0.7, 6.8], [1.09, 1.8, 6.96], [4.81, 4.18, 10.9]], "O": [[8.1, 1.55, 1.22], [0.52, 9.16, 7.12], [11.15, 2.9, 5.26], [10.21, 0.94, 6.59], [2.61, 9.57, 9.85], [7.2, 11.28, 8.83], [5.38, 8.44, 3.38], [8.03, 7.72, 8.86], [8.85, 6.1, 6.16], [9.38, 6.64, 10.94], [8.28, 4.96, 1.37], [10.84, 4.79, 0.84], [0.85, 9.55, 0.39], [3.58, 6.05, 6.67], [4.19, 8.28, 8.02], [2.42, 8.66, 5.3], [5.36, 3.74, 8.77], [3.76, 2.2, 10.62], [6.25, 5.94, 0.01], [4.37, 4.19, 5.02], [8.47, 1.87, 4.88], [0.86, 3.64, 2.83], [9.09, 4.18, 10.21], [5.92, 2.58, 6.57], [6.66, 5.15, 7.01], [1.83, 2.29, 8.93], [1.59, 0.59, 10.87], [7.39, 7.42, 2.14], [6.55, 0.08, 2.88], [9.37, 1.61, 10.21], [4.71, 10.84, 8.99], [10.61, 5.19, 4.29], [6.59, 6.91, 4.99], [2.85, 10.36, 7.29], [5.94, 10.85, 5.5], [0.8, 7.32, 3.41], [1.52, 3.17, 0.26], [10.22, 8.55, 1.76], [11.16, 9.63, 3.97], [4.0, 6.07, 9.4], [0.05, 6.8, 6.21], [3.33, 2.09, 6.32], [1.63, 11.21, 2.8], [5.86, 5.69, 2.64], [3.33, 10.46, 0.96], [7.92, 2.98, 8.15], [10.63, 7.34, 8.73], [4.07, 10.83, 3.62], [1.77, 4.58, 5.18], [9.96, 11.02, 0.82], [5.76, 2.75, 1.42], [7.52, 4.5, 4.51], [2.76, 8.77, 2.74], [6.95, 2.64, 10.48], [6.12, 9.24, 10.53], [1.81, 7.15, 8.17], [10.6, 2.21, 1.25], [5.17, 1.82, 4.27], [3.23, 6.49, 4.15], [6.09, 0.31, 11.28], [9.66, 7.57, 4.19], [1.32, 11.12, 5.42], [10.69, 0.89, 3.88], [9.77, 9.08, 10.46]], "Si": [[2.28, 7.78, 3.89], [6.97, 5.94, 1.42], [10.0, 1.66, 5.18], [0.47, 4.09, 4.34], [2.1, 10.4, 11.15], [9.54, 1.25, 0.52], [8.36, 2.82, 9.73], [0.52, 11.09, 3.97], [6.26, 7.12, 3.38], [4.6, 2.65, 5.54], [10.53, 9.54, 0.5], [6.18, 10.7, 9.87], [3.36, 6.74, 8.14], [7.41, 5.57, 5.61], [0.38, 7.59, 7.59], [3.22, 5.3, 5.28], [10.11, 6.4, 5.24], [2.99, 10.36, 2.55], [0.33, 3.45, 1.3], [5.53, 0.21, 4.08], [6.47, 3.69, 7.67], [9.41, 5.14, 0.18], [6.6, 1.77, 0.53], [9.35, 7.7, 9.68], [3.61, 9.73, 8.6], [10.76, 8.26, 3.24], [1.72, 9.8, 6.27], [2.17, 2.1, 10.49]]}}, "density": {"method": "The volume that VASP's r²SCAN+rVV10 gave after the learned potential's quench.", "known_error": "It was 4% from the measured density (root mean square) in 45 oxide glasses and dense films.", "g_per_cm3": 2.46}, "thermal_conductivity": {"method": "Calculated by the harmonic theory of Allen and Feldman, in r²SCAN+rVV10 without spin, by our plane-wave PAW DFT code. That relaxed the cell's atoms again at its volume, to 0.003 eV/Å, and found its force constants by perturbation theory, at 500 eV and Γ. They were interpolated to 4×4×4 wavevectors, with the long-ranged forces of the Born charges. A mode's diffusivity sums its couplings to the others by the heat flux, and we gave that sum's delta function a Gaussian's standard deviation of 1.4 meV, which is four spacings of the lower half of the modes. The modes have Bose–Einstein statistics, and the structure is frozen at every temperature. Anharmonicity, the long free paths of sound waves, any electrons' heat and a film's interfaces are left out.", "known_error": "It usually reads low, and it failed its check on films. For about 55 bulk oxide glasses at room temperature, it gave a median 0.8 of the measured value, and 0.65 to 1.1 for eight in ten. About a quarter of those were measured as diffusivities, which we multiplied by our own heat capacities. For 19 oxide and nitride films the median was 0.8 too, but that range was 0.5 to 1.6, and it predicted the changes between one laboratory's films no better than assuming none. In–Zn and In–Ga–Zn oxides read 0.45 to 0.75, and no oxide of Hf or Zr could be checked. Other temperatures are nearly unchecked, and the cold values can be much lower still, as Si₃N₄'s was at 100 K.", "at_300_k_w_per_m_k": 0.84, "along_x_y_and_z_at_300_k_w_per_m_k": [0.764, 0.857, 0.898], "by_temperature_w_per_m_k": {"100 K": 0.433, "150 K": 0.594, "200 K": 0.704, "250 K": 0.782, "300 K": 0.84, "400 K": 0.918, "500 K": 0.967, "600 K": 1.0}}, "dielectric_response": {"method": "Perturbation theory in r²SCAN+rVV10 by our DFT code, on a shifted 2×2×2 mesh, with the ions' part from the harmonic modes at Γ. One soft mode can dominate that part in a cell.", "known_error": "These weren't themselves checked against measurements. In 356 oxide cells both constants were a median 2% above those of a method in VASP, whose static constant erred by about 25% against measured oxides. That one was 1.6 to 1.8 times too high for five of nine films with much La or Zr, and only 0.4 to 0.6 of the four highest measured constants, those of Nb₂O₅, SrTa₂O₆, LaLuO₃ and a bismuth borate.", "electronic_dielectric_constant": 2.36, "static_dielectric_constant": 5.57, "mean_born_charges_e": {"Ca": 2.33, "O": -1.67, "Si": 3.14}}, "run_times": ["r²SCAN+rVV10 relaxation, perturbation theory with a field and Allen–Feldman sums in our DFT code (100 atoms): 417 s on 16 vCPUs (AMD EPYC)."]}